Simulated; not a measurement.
{"formula": "Hf4CuP", "space_group": "P4/mcc", "property": "vacancy", "of": {"defect": "Cu vacancy", "charge": 0}, "method": {"name": "r²SCAN supercell, relaxed in a fixed cell", "program": "dft", "known_error": "In 25 pure metals the vacancy's energy was 0.3 eV from the measured one on average and up to 1.1 eV off; no alloy or metallic compound was checked, and of magnetic compounds only two oxides, whose O vacancies were 0.3 and 0.9 eV too high."}, "notes": ["It is in a supercell of 48 atoms that repeats every 10.4 Å.", "In the compound the chemical potential of Cu is at most its element's, and wherever it is lower, the vacancy costs less by as much.", "The values leave out spin–orbit coupling."], "structure": {"cell": {"a": 6.44, "c": 5.225}, "sites": [["Hf", "8m", 0.159, 0.345, 0], ["Cu", "2a", 0, 0, 0.25], ["P", "2c", 0.5, 0.5, 0.25]], "relaxed_in": "r²SCAN", "starting_structure": "a calculated one from the Materials Project"}, "values": {"formation_energy_with_its_atom_put_in_its_element_eV": 1.43, "the_same_with_no_atom_moved_eV": 1.48, "element_as": "fcc Cu (space group Fm-3m)", "change_of_net_moment_muB": 0.0}, "ground_state": {"method": "r²SCAN", "program": "dft", "energy_above_hull_meV_per_atom": 60, "magnetic_order": "none"}, "notes_on_the_results": {"notes": ["Relaxing moves the nearest atoms: 2 Cu by 0.04 Å outwards; 8 Hf by 0.01 Å inwards.", "A learned potential (PET-OMat) gave DFT its first guess, and found no other low minimum by pushing the atoms around this vacancy."]}, "run_times": {"this_property": ["The learned potential PET-OMat, relaxations of a supercell with a vacancy (47 atoms, 1 defect position): 21 s on 16 vCPUs (AMD EPYC).", "r²SCAN relaxation in a fixed cell, 2 runs (3×3×3 k-mesh, 4 steps): 44 s (47 atoms) and 48 s (48 atoms) on 16 vCPUs (AMD EPYC).", "r²SCAN single point, 5 runs: from 15 s (12 atoms, 768 k-points) to 2.3 min (47 atoms, 3×3×3 k-mesh, spin-polarised) on 16 vCPUs, summing to 7.0 min.", "r²SCAN single point (12 atoms, 108 k-points): 11 s on 4 vCPUs (AMD EPYC).", "Together these used 2.4 vCPU-hours.", "Its runs, timed or not, include those on the perfect crystal, but not any shared ones behind its element's energy."]}}